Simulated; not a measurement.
{"material": "amorphous SiO₂/largely crystalline HfO₂ with an oxide layer of 75% Tl and 25% Lu", "family": "dipole layers between amorphous silica and largely crystalline hafnia", "design": {"dopant": "Tl", "codopant": "Lu", "share": 25}, "added_cations_1e14_per_cm2": {"Lu": 1.81, "Tl": 5.44}, "method": "Learned potentials made this structure. NEP89 quenched the two films, and PET-MAD relaxed them, and then, with every mass set to 25 u, melted the middle of the stack at 5000 K, held it at 3200 K for 4.5 ps, cooled it to 1400 K in 9 ps and then to 100 K, and relaxed it. r²SCAN at 500 eV (PAW, Γ point, dipole correction) then relaxed it for up to 12 steps, towards 0.12 eV/Å. Atoms tagged 0 stayed where the potentials put them, and those tagged 2 moved as one body. The undoped stacks' and crystalline oxides' values were calculated beforehand in the DFT code, with the same PAW files. A threshold shift is the vacuum step of a blank, which is the same stack with a layer of HfO₂, less this stack's.", "check_against_measurements": "This method missed its check: for six elements, differences between mean shifts were 0.32 V off, where 0.25 was allowed and predicting no change gives 0.44. That supports a large change's direction, and not its size. The other quantities are unchecked. No measured shift was compared for Lu. No measured shift was compared for Tl.", "limits": "There is no silicon channel, gate metal or fixed charge, and the layer was put at the interface by hand. The potentials have no explicit long-range electrostatics. PET-MAD's energies favour large dipoles more than r²SCAN's do, so it probably exaggerates differences between layers. The slab's free faces can set its gap. The melt's height is fixed by an assumed volume for each oxide, which the added thickness mostly repeats.", "note": "This is one small glass. Its step scatters from glass to glass by 0.6 to 1.2 V, depending on the layer, so only the mean of many is a prediction. A state's shares are as the DFT code divides it among the atoms, and another division would give other shares.", "zero_of_the_shifts": "The blank only adds HfO₂ to HfO₂, which should shift nothing, yet its vacuum step lies 0.26 ± 0.05 V from that of the stack with no layer, for an unknown cause. So the zero of these shifts is unsure by about that much, and those from the blank were mostly more negative than the measured ones.", "threshold_shift_of_all_cells_V": {"mean": -0.872, "standard_error": 0.071, "cells": 125, "mean_from_the_stack_with_no_layer": -0.607}, "r2SCAN": {"vacuum_step_hafnia_less_silica_eV": -1.179, "slab_gap_eV": 3.461, "highest_filled_state_shares": {"Si": 0.02, "O": 0.6, "Hf": 0.01, "Lu": 0.05, "Tl": 0.32}, "lowest_empty_state_shares": {"Si": 0.0, "O": 0.4, "Hf": 0.47, "Lu": 0.04, "Tl": 0.09}, "threshold_shift_V": -0.329, "largest_force_left_eV_per_angstrom": 0.083, "dopants": {"Lu": {"effective_coordination_number": 4.63, "oxygen_bond_angstrom": 2.19, "share_of_its_oxygens_on_Si": 0.38, "share_of_its_oxygens_on_Hf": 0.5}, "Tl": {"effective_coordination_number": 3.21, "oxygen_bond_angstrom": 2.597, "share_of_its_oxygens_on_Si": 0.58, "share_of_its_oxygens_on_Hf": 0.37}}, "Si_O_Si_bridges": 43, "oxygens_on_one_Si": 10, "O_O_bonds": 0}, "structure_from_the_learned_potentials": {"cell_angstrom": [10.5, 10.5, 29.0], "elements": "Si O O O O O O Si O Si O O Si O Si Si O O O O O O O Si O Si Si Si O Si O O Si O Si O O O Si Si O O O O O O Si Si O O O O O O Si Si O O O O O Si Si O O O O Si O Si O Si O Hf Hf O Hf Hf Hf O O Hf Hf O O Hf Hf O Hf O O O O O O O Hf O Hf Hf O O O Hf O O O O O O Hf O O Hf O O O Hf O O O Hf O O O Hf O Hf O O O O O O O Hf Hf O Hf Hf O O O O Lu Tl Tl O O O O Tl O Lu Tl Tl O Tl", "tags": "00010101010100010110011010101001110000010110100111100011001011001011111012222121222122121121212221111221221122111111122222211221112121211221211111111111111111", "positions_angstrom": [[4.192, 7.309, 6.154], [10.113, 2.678, 6.83], [5.676, 0.878, 5.032], [2.971, 5.07, 11.569], [7.445, 2.252, 6.537], [4.107, 7.359, 12.336], [2.158, 2.069, 6.308], [5.634, 7.648, 12.82], [2.629, 6.923, 5.926], [3.371, 5.131, 16.776], [1.363, 6.406, 8.254], [2.297, 7.444, 10.467], [7.486, 5.762, 8.488], [6.693, 7.176, 8.375], [5.198, 10.013, 5.851], [7.864, 1.594, 10.209], [8.448, 8.192, 6.287], [7.526, 5.311, 10.004], [8.345, 7.661, 10.696], [10.499, 6.681, 5.887], [5.989, 3.708, 5.164], [2.568, 2.582, 10.876], [10.494, 8.264, 9.21], [3.377, 1.341, 7.104], [9.699, 9.772, 11.06], [1.363, 6.176, 6.627], [10.431, 0.714, 11.265], [5.959, 2.256, 5.914], [6.184, 9.061, 12.3], [1.162, 3.162, 6.99], [6.44, 9.789, 6.872], [8.859, 5.383, 12.232], [0.953, 7.051, 9.643], [6.995, 2.855, 10.623], [8.837, 1.728, 7.134], [5.156, 6.067, 5.794], [8.263, 9.516, 8.69], [6.666, 4.734, 7.534], [5.213, 7.354, 8.992], [0.007, 5.48, 12.102], [4.788, 8.552, 5.248], [4.413, 0.296, 11.502], [4.591, 6.212, 9.947], [4.737, 2.256, 7.014], [6.905, 0.278, 10.425], [1.644, 3.34, 8.546], [6.424, 5.077, 5.94], [5.633, 9.909, 10.992], [1.005, 0.696, 12.427], [9.075, 1.643, 11.358], [0.615, 6.3, 13.298], [8.926, 6.031, 7.805], [8.643, 1.626, 8.742], [3.774, 10.405, 6.52], [2.24, 3.699, 12.061], [7.854, 6.244, 11.297], [4.245, 7.67, 7.751], [7.83, 5.786, 5.439], [5.269, 8.729, 9.887], [1.404, 4.589, 6.303], [2.52, 10.407, 14.77], [9.136, 8.83, 9.889], [8.938, 6.659, 6.294], [8.978, 0.225, 6.522], [0.628, 3.958, 12.075], [2.813, 1.052, 8.601], [0.152, 6.017, 10.567], [1.896, 2.037, 9.512], [0.609, 1.159, 9.847], [3.461, 6.527, 11.124], [6.534, 6.438, 12.188], [8.029, 9.513, 7.08], [5.997, 9.109, 18.35], [9.518, 1.482, 23.542], [4.271, 9.316, 22.44], [0.772, 7.877, 23.965], [6.019, 1.481, 23.542], [9.398, 0.349, 19.742], [9.518, 6.732, 23.54], [4.178, 9.392, 20.26], [2.52, 8.199, 22.148], [7.768, 9.319, 22.444], [2.52, 6.728, 23.538], [4.212, 4.177, 20.332], [0.766, 5.436, 23.907], [0.77, 4.065, 22.439], [9.432, 5.638, 19.767], [7.764, 5.438, 23.914], [2.631, 0.244, 19.658], [0.785, 10.078, 20.157], [7.77, 2.631, 23.968], [7.649, 7.272, 16.771], [6.02, 2.951, 22.152], [4.54, 6.373, 17.068], [7.771, 7.88, 23.968], [4.269, 7.877, 23.966], [7.768, 4.068, 22.442], [4.1, 3.683, 16.474], [6.208, 6.382, 15.859], [5.989, 0.207, 19.73], [7.747, 9.5, 20.299], [2.52, 2.949, 22.147], [4.267, 2.628, 23.966], [5.903, 2.727, 15.963], [7.765, 0.189, 23.916], [9.508, 0.229, 21.957], [7.484, 1.481, 19.659], [6.435, 4.575, 15.265], [0.772, 2.627, 23.966], [2.515, 0.224, 21.956], [2.58, 5.663, 19.908], [5.262, 1.493, 17.616], [9.799, 7.397, 18.992], [4.148, 2.902, 18.643], [7.435, 6.673, 19.636], [9.844, 1.981, 18.758], [2.834, 4.598, 18.243], [0.77, 9.315, 22.44], [9.518, 8.203, 22.152], [6.015, 0.228, 21.956], [0.766, 0.186, 23.909], [4.269, 4.066, 22.439], [2.516, 5.474, 21.955], [7.84, 4.207, 20.339], [4.89, 1.476, 14.863], [6.02, 6.729, 23.541], [6.014, 5.478, 21.954], [6.072, 5.285, 19.889], [9.094, 9.893, 18.025], [2.308, 7.292, 18.87], [4.27, 0.186, 23.912], [2.264, 5.744, 15.864], [6.02, 8.202, 22.153], [2.536, 1.699, 18.214], [9.507, 5.478, 21.955], [8.151, 3.035, 18.419], [8.009, 8.255, 18.462], [9.519, 2.953, 22.152], [2.52, 1.479, 23.539], [4.192, 8.099, 18.594], [4.269, 5.435, 23.911], [3.1, 9.68, 17.927], [4.549, 6.646, 19.908], [0.77, 4.806, 20.271], [3.485, 0.667, 16.382], [0.404, 4.526, 15.11], [9.925, 0.997, 16.224], [6.068, 3.957, 18.336], [4.341, 1.438, 20.069], [9.19, 4.681, 18.096], [2.811, 3.061, 13.384], [0.798, 7.857, 17.038], [7.776, 2.323, 16.596], [3.152, 0.98, 13.092], [4.957, 3.43, 9.61], [7.485, 2.982, 12.97], [5.708, 7.562, 14.414], [0.678, 8.909, 13.81]]}, "structure_after_r2SCAN": {"cell_angstrom": [10.5, 10.5, 29.0], "elements": "Si O O O O O O Si O Si O O Si O Si Si O O O O O O O Si O Si Si Si O Si O O Si O Si O O O Si Si O O O O O O Si Si O O O O O O Si Si O O O O O Si Si O O O O Si O Si O Si O Hf Hf O Hf Hf Hf O O Hf Hf O O Hf Hf O Hf O O O O O O O Hf O Hf Hf O O O Hf O O O O O O Hf O O Hf O O O Hf O O O Hf O O O Hf O Hf O O O O O O O Hf Hf O Hf Hf O O O O Lu Tl Tl O O O O Tl O Lu Tl Tl O Tl", "tags": "00010101010100010110011010101001110000010110100111100011001011001011111012222121222122121121212221111221221122111111122222211221112121211221211111111111111111", "positions_angstrom": [[4.192, 7.309, 6.154], [10.113, 2.678, 6.83], [5.676, 0.878, 5.032], [2.984, 5.044, 11.563], [7.445, 2.252, 6.537], [4.122, 7.312, 12.337], [2.158, 2.069, 6.308], [5.644, 7.585, 12.835], [2.629, 6.923, 5.926], [3.274, 4.961, 16.866], [1.363, 6.406, 8.254], [2.316, 7.439, 10.465], [7.486, 5.762, 8.488], [6.693, 7.176, 8.375], [5.198, 10.013, 5.851], [7.868, 1.582, 10.221], [8.448, 8.192, 6.287], [7.546, 5.291, 9.998], [8.347, 7.653, 10.682], [10.499, 6.681, 5.887], [5.989, 3.708, 5.164], [2.578, 2.569, 10.867], [10.505, 8.273, 9.21], [3.377, 1.341, 7.104], [9.698, 9.761, 11.062], [1.363, 6.176, 6.627], [10.439, 0.698, 11.269], [5.959, 2.256, 5.914], [6.192, 9.01, 12.338], [1.162, 3.162, 6.99], [6.44, 9.789, 6.872], [8.888, 5.396, 12.225], [0.968, 7.061, 9.64], [6.987, 2.83, 10.649], [8.837, 1.728, 7.134], [5.156, 6.067, 5.794], [8.263, 9.516, 8.69], [6.666, 4.734, 7.534], [5.213, 7.354, 8.992], [0.035, 5.488, 12.098], [4.788, 8.552, 5.248], [4.43, 0.262, 11.545], [4.599, 6.196, 9.935], [4.737, 2.256, 7.014], [6.926, 0.251, 10.468], [1.644, 3.34, 8.546], [6.424, 5.077, 5.94], [5.652, 9.877, 11.03], [1.006, 0.667, 12.438], [9.092, 1.635, 11.355], [0.648, 6.298, 13.3], [8.926, 6.031, 7.805], [8.643, 1.626, 8.742], [3.774, 10.405, 6.52], [2.245, 3.675, 12.052], [7.872, 6.234, 11.283], [4.245, 7.67, 7.751], [7.83, 5.786, 5.439], [5.281, 8.717, 9.906], [1.404, 4.589, 6.303], [2.452, 10.279, 14.78], [9.14, 8.827, 9.883], [8.938, 6.659, 6.294], [8.978, 0.225, 6.522], [0.636, 3.957, 12.059], [2.813, 1.052, 8.601], [0.17, 6.027, 10.567], [1.893, 2.032, 9.509], [0.616, 1.145, 9.852], [3.47, 6.502, 11.113], [6.55, 6.399, 12.175], [8.029, 9.513, 7.08], [5.857, 8.91, 18.458], [9.369, 1.273, 23.65], [4.122, 9.107, 22.549], [0.623, 7.668, 24.073], [5.87, 1.272, 23.65], [9.254, 0.13, 19.849], [9.369, 6.523, 23.649], [4.027, 9.179, 20.366], [2.371, 7.99, 22.256], [7.619, 9.11, 22.552], [2.371, 6.52, 23.646], [4.057, 3.964, 20.436], [0.617, 5.227, 24.016], [0.62, 3.856, 22.547], [9.286, 5.428, 19.867], [7.615, 5.229, 24.022], [2.489, 0.03, 19.742], [0.646, 9.876, 20.26], [7.621, 2.422, 24.076], [7.533, 7.084, 16.845], [5.871, 2.742, 22.261], [4.45, 6.194, 17.154], [7.622, 7.671, 24.077], [4.12, 7.668, 24.075], [7.619, 3.859, 22.55], [3.978, 3.507, 16.559], [6.095, 6.235, 15.905], [5.849, -0.018, 19.856], [7.604, 9.28, 20.408], [2.37, 2.74, 22.255], [4.118, 2.419, 24.075], [5.784, 2.552, 16.059], [7.616, -0.02, 24.025], [9.358, 0.02, 22.065], [7.329, 1.26, 19.763], [6.327, 4.412, 15.376], [0.623, 2.418, 24.074], [2.366, 0.016, 22.064], [2.435, 5.465, 20.01], [5.1, 1.315, 17.666], [9.653, 7.187, 19.098], [4.0, 2.701, 18.735], [7.274, 6.456, 19.704], [9.7, 1.775, 18.892], [2.725, 4.43, 18.33], [0.621, 9.106, 22.548], [9.369, 7.994, 22.261], [5.866, 0.019, 22.065], [0.617, -0.023, 24.017], [4.12, 3.857, 22.548], [2.367, 5.265, 22.063], [7.689, 3.996, 20.447], [4.776, 1.336, 14.912], [5.871, 6.52, 23.649], [5.864, 5.268, 22.063], [5.922, 5.072, 19.994], [8.965, 9.684, 18.13], [2.173, 7.099, 18.978], [4.121, -0.023, 24.02], [2.188, 5.589, 15.94], [5.871, 7.993, 22.261], [2.385, 1.497, 18.31], [9.358, 5.269, 22.064], [8.006, 2.825, 18.543], [7.874, 8.044, 18.551], [9.37, 2.744, 22.261], [2.37, 1.27, 23.648], [4.061, 7.887, 18.702], [4.12, 5.226, 24.019], [2.978, 9.478, 18.008], [4.404, 6.438, 20.014], [0.628, 4.607, 20.372], [3.342, 0.488, 16.464], [0.391, 4.431, 15.043], [9.841, 0.894, 16.388], [5.922, 3.733, 18.453], [4.2, 1.224, 20.148], [9.06, 4.456, 18.213], [2.793, 3.033, 13.384], [0.653, 7.698, 17.129], [7.644, 2.124, 16.709], [3.16, 0.926, 13.152], [4.991, 3.418, 9.61], [7.623, 3.022, 13.016], [5.7, 7.432, 14.43], [0.517, 8.914, 13.879]]}, "run_times": ["melt and quench of 2 cells with the learned potential PET-MAD, 64 runs (158 atoms): 1,978 to 5,809 s each on 4 vCPUs (AMD EPYC, Intel Xeon).", "r²SCAN relaxation, 126 runs (158 atoms): 113 to 1,008 s each on 16 vCPUs (AMD EPYC, Intel Xeon).", "HSE06 single point, 3 runs (158 atoms): 393 to 486 s each on 16 vCPUs (AMD EPYC)."]}